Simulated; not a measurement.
{"formula": "In5SnSb3Te", "space_group": "P1", "property": "infrared spectrum", "method": {"name": "r²SCAN+rVV10, from the harmonic vibrations at Γ and the Born charges, with the response to a field in r²SCAN", "program": "dft", "known_error": "In our tests of r²SCAN on 200 measured infrared and Raman lines of 41 crystals, half of the frequencies were within 1.6% and nine in ten within 7%, soft ones worst, but no intensity was compared with a measurement."}, "notes": ["By symmetry, the optical modes are 27A, seen in both Raman and infrared spectra.", "Only a few kinds of bond are examined in naming a mode's motion, so it may also stretch others.", "The lines are at their harmonic, transverse frequencies. Stability away from Γ wasn't calculated. Intensities are areas, averaged over directions and for a mole of the formula as it's written. A relative one has the largest as 100. Only the main shares of the kinetic energy are given.", "The remaining notes are on the crystal's structure and ground state.", "Without spin–orbit coupling, a narrow gap in r²SCAN+rVV10 of a compound of Sb, Te, Hg or Tl can be too wide as well as too narrow."], "caution": "Some of these results are doubtful; see the notes after them.", "values": {"infrared_active_lines": 27, "strongest_line_cm-1": null}, "structure": {"cell": {"a": 6.549, "b": 8.034, "c": 8.017, "alpha": 80.25, "beta": 65.87, "gamma": 65.92}, "sites": [["In", "1a", 0, 0, 0], ["In", "1a", 0.1793, 0.4049, 0.201], ["In", "1a", 0.3926, 0.8074, 0.385], ["In", "1a", 0.602, 0.1951, 0.5753], ["In", "1a", 0.7985, 0.6151, 0.7836], ["Sn", "1a", 0.0499, 0.1037, 0.2897], ["Sb", "1a", 0.2497, 0.5044, 0.49], ["Sb", "1a", 0.4368, 0.9036, 0.6896], ["Sb", "1a", 0.8452, 0.704, 0.0877], ["Te", "1a", 0.642, 0.3071, 0.8876]], "relaxed_in": "r²SCAN+rVV10", "starting_structure": "a calculated one from the Materials Project"}, "ground_state": {"method": "r²SCAN+rVV10", "program": "dft", "energy_above_hull_meV_per_atom": 10, "magnetic_order": "none"}, "notes_on_the_results": {"notes": ["In r²SCAN+rVV10 the gap is only 0.08 eV, under our limit of 0.1 eV, below which the response to a field may not be converged. So the spectrum's numbers are only as calculated, and none but the number of lines counts as a value.", "The second strongest line, at 178 cm⁻¹, is 90% as strong as the strongest, so a small error could make them change places.", "The Born charges, as means over directions and each element's atoms, are 2.20 for In, −0.78 for Sn, −2.27 for Sb and −3.41 for Te. A line's dipole needn't follow from the mean Born charges, since their principal values run from 1.74 to 2.56 for In.", "Spin–orbit coupling closes the gap in r²SCAN+rVV10, so these values, which leave it out, may be far off."]}, "run_times": {"this_property": ["r²SCAN+rVV10 finite-difference Γ-point phonons with their ground state (10 atoms, 144 k-points): 6.5 min on 16 vCPUs (AMD EPYC).", "r²SCAN DFPT permittivity and Born charges with their ground state (10 atoms, 144 k-points, 504-point k-mesh for the density and further k-points of its own for the field's response): 22 s on one H100 GPU.", "Together these used 1.7 vCPU-hours and 22 s of an H100."]}}